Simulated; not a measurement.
{"formula": "Sc2C", "space_group": "P-31m", "property": "plasma frequency and Fermi velocity", "method": {"name": "r²SCAN", "program": "The DFT code and BoltzTraP2 26.3.1", "known_error": "In our tests on 28 metals, its plasma frequencies missed the measured ones by 13% in the median and were mostly too high, most of all in the magnets Fe and FeSn, at 1.7 and 2.6 times the measured."}, "notes": ["BoltzTraP2 interpolated the bands from 162 irreducible k-points. The sums over the Fermi surface are at 300 K, without spin–orbit coupling. The plasma frequency is Drude's, unscreened. All electrons are taken to have one mean free path λ, which isn't calculated. Correlations that make electrons heavier are left out.", "These are the figures of the magnetic order that is given, and can change much with that order."], "caution": "The crystal's structure or ground state is in some doubt; see the notes after the results.", "structure": {"cell": {"a": 5.662, "c": 5.447}, "sites": [["Sc", "6k", 0.3321, 0, 0.2595], ["C", "1a", 0, 0, 0], ["C", "2d", "1/3", "2/3", 0.5]], "relaxed_in": "r²SCAN", "starting_structure": "a calculated one from the Alexandria database"}, "values": {"plasma_frequency_eV": 1.93, "rms_fermi_velocity_1e5_m_per_s": 1.99, "resistivity_times_mean_free_path_1e-16_ohm_m2": 28.5, "lowest_plasma_frequency_eV": 1.78, "highest_plasma_frequency_eV": 2.19, "resistivity_times_mean_free_path_along_best_axis_1e-16_ohm_m2": 24.8, "resistivity_times_mean_free_path_along_worst_axis_1e-16_ohm_m2": 30.7, "spin_polarisation_of_current_percent": 10}, "ground_state": {"method": "r²SCAN", "program": "dft", "energy_above_hull_meV_per_atom": 112, "magnetic_order": "ferromagnetic", "kind_of_order_is_decided_in_this_method": false}, "notes_on_the_results": {"notes": ["The plasma frequency is 1.78 eV in the ab plane and 2.19 along c, with a root mean square of 1.93.", "The resistivity times λ is 30.7 × 10⁻¹⁶ Ω m² in the ab plane and 24.8 along c, with a harmonic mean of 28.5.", "The mean plasma frequency is 1.43 eV for the majority spin and 1.29 eV for the minority spin, which add in squares. In these sums the two spins have 0.33 and 0.27 states per eV and atom, with root-mean-square velocities of 1.99 and 1.99 × 10⁵ m/s. With one relaxation time, the current's spin polarisation is 10%, in favour of the majority spin.", "The remaining notes are on the crystal's structure and ground state.", "The crystal lies 112 meV per atom above another structure of this formula, one built by analogy with a form of Lu₂C, in space group R-3m.", "DFT often gives a metal weak moments that the real one lacks, so this one's may not be real."]}, "run_times": {"this_property": ["r²SCAN single point with band energies, 3 runs (9 atoms, 9×9×9 k-mesh, spin-polarised): from 22 s (bands at 320 k-points) to 32 s (bands at 70 k-points) on 16 vCPUs, summing to 83 s.", "BoltzTraP2, band interpolation and Boltzmann transport, 2 runs (9 atoms, 12 bands): 6 s (70 irreducible k-points) and 6 s (162 irreducible k-points) on 4 vCPUs (AMD EPYC).", "Together these used 23 vCPU-minutes."]}}